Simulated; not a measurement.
{"formula": "SrCoPH", "space_group": "P4/nmm", "property": "magnetic ground state among collinear orders", "method": {"name": "r²SCAN", "program": "dft", "known_error": "On metals of V to Ni other than oxides and halides in our tests, it told rightly whether a magnet has a net moment or is an antiferromagnet in 82 of 96, made strong magnets' net moments 14% too large on average, and gave moments to 13 of 22 that have no magnetic order. Its competing phases and elements may have used any of our builds. Put on one zero, their energies agreed within 0.13 meV per atom in nine of ten, but about one magnetic run in fifty ended in another state."}, "notes": ["The moments are spins alone, and a site's is that within a sphere whose radius is about 0.4 of its atom's shortest bond.", "The polarisation is averaged over about 0.1 eV.", "Moments that are too large can reverse the polarisation's sign, as they do in iron.", "In our tests r²SCAN made most magnetic metals' net moments too large, a few by over half. A weak moment can be several times too large, and even a large one may not be real."], "caution": "Some of these results are doubtful; see the notes after them.", "values": {"magnetic_order": "ferromagnetic", "kind_of_order_is_decided_in_this_method": false, "net_moment_μB_per_formula_unit": 0.54, "magnetisation_T": 0.098, "site_moments_μB": {"Co": 0.57}, "spin_polarisation_at_fermi_level_percent": 35, "list_of_orders": [{"order": "spins opposed in none of the Co–Co pairs at 2.73 Å and all at 8.51 Å", "energy_meV_per_magnetic_atom": -0.2}, {"order": "spins opposed in none of the Co–Co pairs at 2.73 Å and half at 8.51 Å", "energy_meV_per_magnetic_atom": -0.1}, {"order": "parallel spins", "energy_meV_per_magnetic_atom": 0}, {"order": "spins opposed in half of the Co–Co pairs at 2.73 Å and none at 8.51 Å (0.7 μB on Co)", "energy_meV_per_magnetic_atom": 43}, {"order": "spins opposed in all of the Co–Co pairs at 2.73 Å and none at 8.51 Å (0.3 μB on Co)", "energy_meV_per_magnetic_atom": 89}]}, "structure": {"origin_choice": 2, "cell": {"a": 3.861, "c": 8.519}, "sites": [["Sr", "2c", 0.25, 0.25, 0.3296], ["Co", "2a", 0.75, 0.25, 0], ["P", "2c", 0.25, 0.25, 0.8733], ["H", "2b", 0.75, 0.25, 0.5]], "relaxed_in": "r²SCAN", "starting_structure": "a calculated one, made by putting other elements into a structure from the Materials Project or the Crystallography Open Database and relaxing it with the learned potential PET-OMat"}, "ground_state": {"method": "r²SCAN", "program": "dft", "energy_above_hull_meV_per_atom": 0}, "notes_on_the_results": {"notes": ["By their coarse meshes of k-points, the list's energies can be several meV off.", "The magnetic order is undecided, since the lowest states are too close to rank with confidence. One of them has opposed spins and no net moment, and the values are for another.", "This is the lowest state found from 13 collinear starts. The list's distances and energies, per Co, are from rougher runs with fewer k-points, on the structure relaxed from parallel spins. With the two compared states relaxed and with the full k-points, the best other state lies within 0.1 meV per Co of it. The list leaves out further states, from +43 up."]}}